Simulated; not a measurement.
{"material": "perovskite SrTiO₃ with 1 Zr for Ti in 4 formula units, as a (001) film clamped to the lattice of SrRuO₃", "wanted": "its permittivity, soft modes and gap, as a capacitor's dielectric", "series": ["perovskite SrTiO₃ with 1 Zr for Ti in 4 formula units, as a (hkl) film clamped to the lattice of SrRuO₃: the film's plane changes", "perovskite SrTiO₃ with 1 Zr for Ti in 4 formula units, as a (001) film clamped to the lattice of an electrode: the electrode changes", "perovskite SrTiO₃ with 1 M for Ti in 4 formula units, as a (001) film clamped to the lattice of SrRuO₃: M changes"], "method": "Plane-wave PAW DFT in VASP 6.6.1 (a patched build, r10), at 0 K and without spin, in a neutral periodic cell, Sr₄Ti₃ZrO₁₂. It has a cutoff of 600 eV, mostly the GW potentials, a correction for Pulay stress, and 16 k-points, moved a quarter of a step off Γ. The learned potential PET-MAD searched for distortions from 33 shaken starts, and PBEsol relaxed its lowest minimum. Each functional relaxed the atoms and the lattice itself, and went on downhill wherever a vibration at Γ was unstable, alone or with a strain, whose stiffness was taken from the learned potential. So only distortions with this cell's period were tried. The film is a bulk cell with no surfaces, which can stretch and shear out of its plane. Its strain is counted from the stress-free cell's lattice in the same functional, made cubic at its own volume, and is positive in tension. The electrode gives only its lattice, which is relaxed in that functional without spin. The misfit is between the two crystals' lattices, each averaged to its ideal phase's symmetry. Force constants are by central differences: along all 57 directions in PBEsol, and along the soft and polar ones (15 in r²SCAN+rVV10 and 14 in the LDA) in the others, with PBEsol's between the rest. Optical permittivities and Born charges are by perturbation theory, which VASP doesn't have for meta-GGAs. So each permittivity that is labelled r²SCAN+rVV10 has that functional's structure and forces, but PBEsol's optical part and Born charges on that structure. For fields of 1 MV/cm, the atoms are relaxed at fixed strain under the field's forces on their zero-field Born charges, with the symmetry that the field leaves. Gaps are on a finer mesh through Γ. A hybrid's is for the r²SCAN+rVV10 structure, as PBEsol's gap there plus the hybrid's change from it on a coarse mesh. The dielectric-dependent hybrid is PBE0 with its share of exact exchange set to 1 over PBEsol's mean optical permittivity there.", "definitions": "Permittivities are relative and at fixed strain, for one domain with classical ions at 0 K, and have no part from moving walls, hopping defects or carriers. a, b and c are the conventional axes of the ideal perovskite structure, as this cell deforms them. Where it shears them, values along a, b and c are along the three perpendicular directions that lie nearest to them. A mean is a third of the trace. A numerical range is for every force constant being 0.1 eV/Å² stiffer or softer, and a permittivity is given as over a value where a direction that carries a dipole is too flat to resolve. The permittivity between two fields is the change in electric displacement over the change in field, each applied to the relaxed cell. An axis's soft mode is the lowest transverse vibration that gives at least a tenth of the ions' permittivity along it, or else the one that gives most. Where several give about a tenth, a slight change in the forces can change which that is. Even with no strain, a film's plane can split equal vibrations, and so their share. A negative frequency is an imaginary one. A polar distortion is one that allows a polarisation which the ions on their ideal sites wouldn't, and may be only a dopant's off-centring. Shifts are from the nearest ideal sites, less the anions' mean shift. Their polarisation has no part from the electrons, and includes that of the atoms that move around a dopant or vacancy, which isn't ferroelectricity. Space groups hold within 0.012 Å, and coordinations are Hoppe's effective ones. A cell's framework is the bonds of the cations on Ti's sites, up to 1.3 times each one's mean length. The cell counts as its phase while it keeps most of the ideal framework's bonds, gains few others, and keeps roughly its shape, so it may be tilted, distorted, or rebuilt around a dopant.", "known_errors": ["Against measurements, where the first method is judged by marks that were set beforehand. In these checks alone, a cell with any polar distortion counts as having a 1/ε of 0, since none of the measured crystals is ferroelectric.", "1/ε of titanates and KTaO₃ at room temperature, in r²SCAN+rVV10, PBEsol and the LDA: 5 values are off by a mean 46%, 61% and 32%, or with signs −43%, −61% and −12% (mark 20%). That misses. Scored again afterwards, with each polar cell's own permittivity: 5 values are off by a mean 36%, 42% and 32%, or with signs −33%, −41% and −12%.", "1/ε of rutile, titanates and BaZrO₃ under 50 K, in r²SCAN+rVV10, PBEsol and the LDA: 6 values are off by a mean 32%, 49% and 31%, or with signs −27%, −49% and −2.7% (mark 20%). That misses.", "1/ε between undoped oxides or their axes, in r²SCAN+rVV10, PBEsol and the LDA: 20 changes are off by 23%, 24% and 26% of their mean size (mark 50%); the sign is right in 20, 20 and 20 of 20 (mark 80%). That passes. Scored again afterwards, with each polar cell's own permittivity: 20 changes are off by 24%, 26% and 26% of their mean size; the sign is right in 20, 19 and 20 of 20.", "1/ε with doping or alloying, in rutile, perovskites and MgO, where Al in rutile has only a sign, in r²SCAN+rVV10, PBEsol and the LDA: 7 changes are off by 132%, 122% and 136% of their mean size (mark 50%); the sign is right in 8, 5 and 7 of 10 (mark 80%). That misses. Scored again afterwards, with each polar cell's own permittivity: 7 changes are off by 62%, 72% and 63% of their mean size; the sign is right in 8, 6 and 7 of 10.", "Whether a crystal, alloy or strained film is ferroelectric when cold, in r²SCAN+rVV10, PBEsol and the LDA: it's right in 17, 15 and 17 of 19 (mark 80%). That passes.", "Anatase's soft mode under strain, with no measurement on strained rutile, in r²SCAN+rVV10, PBEsol and the LDA: 3 changes are off by 113%, 121% and 62% of their mean size (mark 50%); the sign is right in 3, 3 and 3 of 3 (mark 100%). That misses.", "SrTiO₃'s permittivity between ±1 MV/cm at room temperature, from a fit that is probably extrapolated, and which of two directions in rutile a field lowers more, in r²SCAN+rVV10, PBEsol and the LDA: 1 value is off by 39%, 54% and 17%, or with signs 39%, 54% and 17% (mark 30%); the sign is right in 1, 1 and 1 of 1 (mark 100%). That misses.", "Undoped oxides' soft modes at room temperature, in r²SCAN+rVV10, PBEsol and the LDA: 11 values are off by a mean 17%, 27% and 15%, or with signs −14%, −27% and −9% (mark 15%). That misses.", "Lattice constants from rutile to RuO₂, IrO₂ and SnO₂, in r²SCAN+rVV10, PBEsol and the LDA: 6 changes are off by 10%, 17% and 16% of their mean size (mark 20%); the sign is right in 6, 6 and 6 of 6 (mark 100%). That passes.", "Undoped oxides' lattice constants at room temperature, in r²SCAN+rVV10, PBEsol and the LDA: 12 values are off by a mean 0.2%, 0.3% and 1.2%, or with signs −0.2%, −0.3% and −1.2% (mark 0.5%). That passes.", "Undoped oxides' optical permittivity, which for the first method is PBEsol's on its structure, in r²SCAN+rVV10, PBEsol and the LDA: 7 values are off by a mean 15%, 16% and 15%, or with signs 15%, 16% and 15% (mark 10%). That misses.", "Undoped oxides' gaps, mostly optical ones, in HSE06, the dielectric-dependent hybrid, r²SCAN+rVV10, PBEsol and the LDA: 18 values are off by a mean 8%, 6%, 29%, 42% and 40%, or with signs −2.6%, 3.0%, −29%, −42% and −40% (mark 10%); 11 changes are off by 38%, 20%, 38%, 48% and 43% of their mean size (mark 50%); the sign is right in 10, 11, 10, 9 and 10 of 11 (mark 80%). That passes.", "Undoped SrTiO₃ is slightly ferroelectric here in r²SCAN+rVV10 and PBEsol, but not in the LDA, so a change that undoes this can raise its permittivity. The real crystal isn't polar even when cold, because of its ions' quantum motion, which is left out here.", "A ferroelectric cell's permittivity is that of one frozen domain. So a dopant or strain that makes it more polar can lower it here, and yet raise it at room temperature, by bringing the Curie point nearer. No such permittivity has a check against measurements.", "A finer k-mesh moved a soft mode's force constant by up to 0.1 eV/Å² in rutile, anatase and SrTiO₃, which is about 3% of a permittivity of 100, and 30% of one of 1,000. Equivalent axes can differ by as much. Four cases were repeated whole on finer meshes, which moved their gaps by under 1%.", "In the first 63 repeats in Quantum ESPRESSO, with other potentials, PBEsol's 1/ε differed by a median 3%. Soft crystals differed more: KTaO₃'s permittivity was about 330 here and 2,500 there, and BaO's 109 and 75.", "A doped cell is one arrangement, and not an average over them. So the arrangement, and the cell's shape, can decide the sign of a change, and of a trend with the share.", "The learned potential slightly favours polar forms. Of the first 135 cells that were searched again from another seed, two ended lower, by 1 and 4 meV per formula unit. "], "doubts": ["Some of these results are doubtful; see the notes after them."], "static_permittivity_normal_to_the_film": {"r²SCAN+rVV10": 42.1, "LDA": 45.4}, "static_permittivity_along_a_b_c": {"r²SCAN+rVV10": [414, 414, 42.1], "LDA": [212, 211, 45.4]}, "mean_static_permittivity": {"r²SCAN+rVV10": 290, "LDA": 156}, "principal_static_permittivities": {"r²SCAN+rVV10": [42.1, 414, 414], "LDA": [45.4, 204, 219]}, "optical_permittivity_along_a_b_c": {"LDA": [5.77, 5.77, 5.58]}, "normal to the film": {"static_permittivity's_numerical_range": {"r²SCAN+rVV10": [41.3, 42.9], "LDA": [44.5, 46.5]}, "permittivity_between_fields_of_±1_MV_per_cm": {"r²SCAN+rVV10": 42.4, "LDA": 47.1}, "polarisation_gained_in_each_field_uC_per_cm2": {"r²SCAN+rVV10": [3.46, 3.88], "LDA": [3.7, 4.47]}, "energy_stored_in_each_field_J_per_cm3": {"r²SCAN+rVV10": [1.7, 1.98], "LDA": [1.81, 2.35]}}, "soft_mode_along_a_b_c_per_cm": {"r²SCAN+rVV10": [40, 40, 165], "LDA": [37, 85, 170]}, "its_share_of_the_ions'_permittivity": {"r²SCAN+rVV10": [0.27, 0.27, 0.32], "LDA": [0.12, 0.39, 0.16]}, "gap_eV": {"r²SCAN+rVV10": 2.47, "LDA": 2.11, "HSE06": 3.6, "dielectric-dependent hybrid": 3.68}, "dielectric-dependent_hybrid's_share_of_exact_exchange": 0.177, "space_group": {"r²SCAN+rVV10": "P4, with a polar distortion", "PBEsol": "P1, with a polar distortion", "LDA": "P1, with a polar distortion"}, "a_b_c_A": {"r²SCAN+rVV10": [3.91, 3.91, 4.017], "LDA": [3.864, 3.864, 3.976]}, "angles_deg": {"r²SCAN+rVV10": [90.0, 90.0, 90.0], "LDA": [90.0, 90.0, 90.0]}, "volume_per_formula_unit_A3": {"r²SCAN+rVV10": 61.4, "LDA": 59.36}, "mean_polar_shift_of_Ti_along_a_b_c_A": {"r²SCAN+rVV10": [0.0, 0.0, 0.094], "LDA": [-0.002, -0.001, 0.082]}, "polarisation_of_the_ions'_shifts_by_formal_charges_uC_per_cm2": {"r²SCAN+rVV10": 10.4, "LDA": 9.2}, "mean_angle_at_the_anions_that_join_octahedra_deg": {"r²SCAN+rVV10": 169.4, "LDA": 167.7}, "as_a_film": {"normal_along_a_b_c": [0.0, 0.0, 1.0], "electrode's_a_A": {"r²SCAN+rVV10": [3.91], "LDA": [3.864]}, "strain_of_a_that_sets_the_plane_percent": {"r²SCAN+rVV10": [-1.09], "LDA": [-1.12]}, "mean_stress_in_the_plane_GPa": {"r²SCAN+rVV10": -1.3, "LDA": -1.3}, "energy_over_the_stress-free_cell_meV_per_formula_unit": {"r²SCAN+rVV10": 2.3, "LDA": 2.2}}, "what_explains_them_in_r²SCAN+rVV10": {"by_element": {"Sr": {"mean_bond_A": 2.731, "shortest_bond_A": 2.562, "coordination": 10.7, "largest_shift_A": 0.12}, "Zr": {"mean_bond_A": 2.068, "shortest_bond_A": 2.063, "coordination": 6.0, "largest_shift_A": 0.03}, "Ti": {"mean_bond_A": 1.946, "shortest_bond_A": 1.849, "coordination": 5.7, "largest_shift_A": 0.14}, "O": {"largest_shift_A": 0.41}}, "framework's_bonds": {"ideal": 24, "lost": 0, "new": 0}, "valence_edge": {"over_the_mean_potential_at_the_oxygen_cores_eV": 122.01, "elements'_shares": {"O": 0.98}}, "conduction_edge": {"over_the_mean_potential_at_the_oxygen_cores_eV": 124.48, "elements'_shares": {"Ti": 0.96}}}, "changes": {"from": "perovskite SrTiO₃ with 1 Zr for Ti in 4 formula units, as a (001) film at 0% biaxial strain", "1000 over the static permittivity normal to the film": {"r²SCAN+rVV10": 3.5, "LDA": 5.0, "methods_agree_on_the_sign": "yes"}, "1000 over the mean static permittivity": {"r²SCAN+rVV10": -9.4, "LDA": -4.1, "methods_agree_on_the_sign": "yes"}, "the permittivity between fields of ±1 MV/cm normal to the film": {"r²SCAN+rVV10": -9.0, "LDA": -22.8, "methods_agree_on_the_sign": "yes"}, "the gap, in eV": {"r²SCAN+rVV10": -0.24, "LDA": -0.13, "HSE06": -0.24, "dielectric-dependent hybrid": -0.27, "methods_agree_on_the_sign": "yes"}}, "r²SCAN+rVV10_structure": {"cell_A": [[3.91, 3.91, 0.0], [3.91, -3.91, 0.0], [0.0, 0.0, -8.034]], "fractional_positions": {"Sr": "0.0000 0.0000 0.4879; 0.0000 0.0000 0.0067; 0.5000 0.5000 0.4879; 0.5000 0.5000 0.0067", "Zr": "0.0000 0.5000 0.7498", "Ti": "0.0000 0.5000 0.2499; 0.5000 0.0000 0.7358; 0.5000 0.0000 0.2385", "O": "0.0000 0.5000 0.4928; 0.0000 0.5000 0.0103; 0.3104 0.2931 0.7530; 0.5000 0.0000 0.5028; 0.2350 0.2346 0.2527; 0.5000 0.0000 0.0084; 0.2069 0.8104 0.7530; 0.2654 0.7350 0.2527; 0.7931 0.1896 0.7530; 0.6896 0.7069 0.7530; 0.7346 0.2650 0.2527; 0.7650 0.7654 0.2527"}}, "notes_on_the_results": {"doubts": ["The functionals end in different space groups, which adds to their differences.", "The dopants have one of several orientations to the film, the same at every strain. In the stress-free cell, PBEsol's permittivity is 52.5 normal to this plane, and 52.5 to 111 over the planes that are equivalent without dopants or distortions.", "In r²SCAN+rVV10, PBEsol and the LDA the cell is polar, so its permittivity may be a frozen ferroelectric's, and far from that at room temperature."]}, "run_times": ["a search with the learned potential PET-MAD, 3 runs (20 atoms): 105 to 127 s each on 16 vCPUs (AMD EPYC).", "PBEsol relaxation in VASP, 7 runs (20 atoms): 199 to 1,332 s each on 16 vCPUs (AMD EPYC, Intel Xeon).", "PBEsol forces on displaced atoms in VASP, 14 runs (20 atoms): 708 to 1,348 s each on 16 vCPUs (AMD EPYC, Intel Xeon).", "r²SCAN+rVV10 relaxation in VASP, 4 runs (20 atoms): 583 to 2,132 s each on 16 vCPUs (AMD EPYC, Intel Xeon).", "PBEsol permittivity and Born charges by perturbation theory in VASP, 3 runs (20 atoms): 682 to 783 s each on 16 vCPUs (AMD EPYC, Intel Xeon).", "r²SCAN+rVV10 forces on displaced atoms in VASP, 12 runs (20 atoms): 504 to 953 s each on 16 vCPUs (AMD EPYC).", "r²SCAN+rVV10 relaxation under constant forces in VASP, 2 runs (20 atoms): 1,041 to 1,131 s each on 16 vCPUs (AMD EPYC).", "r²SCAN+rVV10 levels on a fine mesh in VASP (20 atoms): 317 s on 16 vCPUs (AMD EPYC).", "PBEsol relaxation under constant forces in VASP, 2 runs (20 atoms): 344 to 426 s each on 16 vCPUs (AMD EPYC, Intel Xeon).", "PBEsol levels on a fine mesh in VASP, 3 runs (20 atoms): 177 to 244 s each on 16 vCPUs (AMD EPYC).", "LDA relaxation in VASP, 3 runs (20 atoms): 489 to 1,963 s each on 16 vCPUs (AMD EPYC).", "LDA forces on displaced atoms in VASP, 6 runs (20 atoms): 311 to 700 s each on 16 vCPUs (AMD EPYC, Intel Xeon).", "LDA permittivity and Born charges by perturbation theory in VASP (20 atoms): 483 s on 16 vCPUs (Intel Xeon).", "LDA relaxation under constant forces in VASP, 2 runs (20 atoms): 217 to 685 s each on 16 vCPUs (AMD EPYC).", "LDA levels on a fine mesh in VASP (20 atoms): 182 s on 16 vCPUs (AMD EPYC).", "HSE06 single point in VASP, 2 runs (20 atoms): 397 to 494 s each on 32 vCPUs (AMD EPYC).", "dielectric-dependent hybrid single point in VASP (20 atoms): 422 s on 32 vCPUs (Intel Xeon)."]}